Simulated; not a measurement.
{"formula": "U2O2Se", "space_group": "P-3m1", "property": "relaxed structure and formation energy", "method": {"name": "r²SCAN", "program": "dft", "known_error": "On compounds of Pa to Cm in our tests, with or without rVV10, it missed over 50 measured formation enthalpies by 0.07 to 0.08 eV per atom and 147 volumes by 2.2% on average. Its competing phases and elements may have used any of our builds. Put on one zero, their energies agreed within 0.13 meV per atom in nine of ten, but about one magnetic run in fifty ended in another state."}, "notes": ["A learned potential took the relaxation's first steps, and DFT finished it. No distortion of lower symmetry was looked for, except any that an order of spins or orbitals brings, so the crystal may be unstable against one.", "The hull is built from a list of measured and predicted phases of these elements, in the same method. Most of those were relaxed by a learned potential and then loosely by DFT, which in a few left the potential's cell as it was.", "In our tests the cohesive energies of Th to Cm missed by up to 1 eV per atom.", "The formation energy is relative to α-U, O₂ molecules and trigonal Se.", "A partly filled 5f shell has several states in r²SCAN, and a calculation can end in one that is up to 0.1 eV per atom above the lowest, with another gap and another ranking of the magnetic orders.", "The moments on uranium are the spins alone, without the orbital moment, which opposes the spin and is usually as large or larger. The real moments on uranium, and their order, may be quite different, or they may vanish.", "Uranium has no stable isotope, so this crystal is radioactive.", "r²SCAN can give a metal moments that are too large, or that the real one lacks, and can choose the wrong order."], "caution": "Some of these results are doubtful; see the notes after them.", "values": {"formation_energy_eV_per_atom": -2.886, "energy_above_hull_meV_per_atom": 0, "cohesive_energy_eV_per_atom": 6.71, "band_gap_eV": 0.0, "states_at_fermi_level_per_eV_per_atom": 0.04, "unenhanced_sommerfeld_coefficient_mJ_per_K2_per_mol_of_atoms": 0.09, "density_g_per_cm3": 10.35, "volume_Å3_per_atom": 18.84, "magnetic_order": "antiferromagnetic", "kind_of_order_is_decided_in_this_method": false, "net_moment_μB_per_formula_unit": 0.0, "formation_energy_with_spin_orbit_eV_per_atom": -2.863, "band_gap_with_spin_orbit_eV": 0.0, "states_at_fermi_level_with_spin_orbit_per_eV_per_atom": null, "dimensions_of_bonding": 3, "is_polar": false, "nearest_neighbours_Å": {"U–O": 2.33, "U–Se": 3.04}, "neighbours": {"U": "4 O (3 at 2.33 and 1 at 2.44 Å) and 3 Se at 3.04 Å", "O": "4 U (3 at 2.33 and 1 at 2.44 Å)", "Se": "6 U at 3.04 Å"}, "shortest_distances_of_other_pairs_Å": {"U–U": 3.78}, "lowest_mixture_of_other_formulas": [{"formula": "U4O4Se3", "space_group": "Pbam", "share_of_atoms": 0.733, "formation_energy_eV_per_atom": -2.812, "structure_is_by_analogy": true}, {"formula": "UO2", "space_group": "Cmce", "share_of_atoms": 0.2, "formation_energy_eV_per_atom": -3.691, "structure_is_from": "our own calculations"}, {"formula": "U", "share_of_atoms": 0.067}], "energy_above_that_mixture_meV_per_atom": -86}, "structure": {"cell": {"a": 3.911, "c": 7.112}, "sites": [["U", "2d", "1/3", "2/3", 0.2868], ["O", "2d", "1/3", "2/3", 0.6302], ["Se", "1a", 0, 0, 0]], "relaxed_in": "r²SCAN", "before_relaxation": {"source": "a calculated one from the Alexandria database", "left_out_as_compressed": true, "compared_with": "the relaxed cell, which is over 3% larger"}}, "notes_on_the_results": {"notes": ["The values with spin–orbit coupling rest on a further run, with no atom moved and the spins started along c. All the others leave it out. With Pa to Cm we haven't tested the coupling's effect on the formation energy against measurement, and it can differ much between functionals and between programs. The states vary steeply with energy near the Fermi level, so their average can be far from the density at that level itself.", "The states at the Fermi level are averaged over about 0.1 eV. Its bands overlap so little that this average may be what gives it most of them, so they and the Sommerfeld coefficient are only rough.", "Through its 4 O and 3 Se, U shares edges with 12 U, and corners with 3 U.", "Learned potentials relaxed some other structures of this formula and put them higher, and DFT didn't calculate them, so one may still be lower. The nearest is in space group I4/mmm, and is estimated to lie about 55 meV per atom higher.", "The relaxed crystal is itself among the listed phases, one from Alexandria.", "Any gap is under 0.05 eV, as the valence and conduction bands touch or nearly do. They are at most 0.01 eV apart. r²SCAN puts the filled 5f levels of uranium too high and the empty ones too low, which can close a gap. Such salts are usually insulators, so the real crystal may well have a gap.", "With spin–orbit coupling it has no gap, as the valence and conduction bands overlap by at least 0.07 eV. Without it there is none, as they touch.", "Its orders lie further apart than couplings of spins could put them, mostly by their fillings of the 5f orbitals, so the order is in doubt."]}, "run_times": {"relaxation_and_ground_state": ["The learned potential PET-OMat, first guess at the structure, which DFT may not use (5 atoms): 10 s on 4 vCPUs (AMD EPYC).", "r²SCAN single point, 11 runs (spin-polarised): from 19 s (5 atoms, 500 k-points, light settings) to 4.8 min (10 atoms, 288 k-points, light settings) on 4 vCPUs, summing to 14 min.", "r²SCAN relaxation, 3 runs (spin-polarised): from 78 s (10 atoms, 225 k-points, 6 steps) to 3.1 min (5 atoms, 576 k-points, 10 steps) on 4 vCPUs, summing to 6.7 min.", "r²SCAN relaxation (10 atoms, 192 k-points, spin-polarised, 8 steps): 94 s on 16 vCPUs (AMD EPYC).", "r²SCAN single point, 4 runs: from 9 s (5 atoms, 375 k-points, light settings) to 56 s (10 atoms, 288 k-points, spin-polarised, light settings) on 4 vCPUs (Intel Xeon), summing to 2.4 min.", "r²SCAN single point with band energies, 3 runs (5 atoms, 1,125 k-points, spin-polarised): from 43 s (bands at 10 k-points) to 6.4 min (bands at 947 k-points) on 4 vCPUs, summing to 8.2 min.", "r²SCAN single point with density of states (5 atoms, 243 k-points, 1,944-point k-mesh for the density of states, spin-polarised): 53 s on 4 vCPUs (Intel Xeon 6975P-C).", "r²SCAN+SOC single point with density of states (5 atoms, 243 k-points, 1,944-point k-mesh for the density of states): 35 s on 16 vCPUs (Intel Xeon).", "r²SCAN+SOC single point with band energies (5 atoms, 243 k-points, bands at 13 k-points): 33 s on 4 vCPUs (Intel Xeon 6975P-C).", "Together these used 2.7 vCPU-hours."]}}